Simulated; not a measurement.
{"formula": "TaSe", "space_group": "R-3m", "property": "surface energy and work function", "of": {"face": "(0 0 0 1)", "termination": "Se, with Ta at 1.72 Å beneath it as cut"}, "method": {"name": "r²SCAN+rVV10 on a slab", "program": "dft", "known_error": "In our r²SCAN tests, work functions were 0.2 eV too low on average and up to 0.7 (37 faces of 16 crystals), and five elements' mean surface energies within 21% of measurement; compounds' are untested."}, "notes": ["The surface stress is rough: in our test on one face of a metal, it went from 0.8 to 1.9 N/m with the mesh and the thickness.", "Layers, chains or molecules can stay where the learned potential left them, with forces under the limit, so the outer atoms' moves are unsure.", "The cut breaks no bond between nearest neighbours.", "The slab is bare and stoichiometric. A learned potential (PET-OMat) chose its cut and starting positions, from which r²SCAN+rVV10 relaxed it. A reconstruction may have been missed, and no other thickness was tried.", "The values leave out spin–orbit coupling."], "values": {"surface_energy_J_per_m2": 0.2, "cleavage_energy_meV_per_A2": 25.0, "work_function_eV": 4.96, "tensile_surface_stress_averaged_over_directions_N_per_m": 0.2, "outer_atoms_move_out_from_slab_middle_A": {"Se": 0.02}}, "structure": {"cell": {"a": 3.324, "c": 26.359}, "sites": [["Ta", "6c", 0, 0, 0.1257], ["Se", "6c", 0, 0, 0.3938]], "relaxed_in": "r²SCAN+rVV10", "starting_structure": "a calculated one from the Alexandria database", "slab": {"atoms": 8, "thickness_A": 17.6, "surface_cell": {"a": 3.32, "b": 3.32, "gamma": 120.0}}}, "ground_state": {"method": "r²SCAN+rVV10", "program": "dft", "energy_above_hull_meV_per_atom": 62, "magnetic_order": "none"}, "run_times": {"this_property": ["The learned potential PET-OMat, first guess at the structure, which DFT may not use (4 atoms): 9 s on 4 vCPUs (AMD EPYC).", "The learned potential PET-OMat, screening and relaxations of candidate slabs (at most 112 atoms, 12 faces): 2.6 min on 16 vCPUs (AMD EPYC).", "r²SCAN+rVV10 relaxation in a fixed cell (8 atoms, 121 k-points, cell with vacuum, 4 steps): 8 s on 4 vCPUs (AMD EPYC 9R45).", "r²SCAN+rVV10 single point (8 atoms, 289 k-points, cell with vacuum): 2 s on one H100 GPU.", "r²SCAN+rVV10 single point (4 atoms, 2,312 k-points): 9 s on 16 vCPUs (AMD EPYC).", "Together these used 46 vCPU-minutes and 2 s of an H100."]}}